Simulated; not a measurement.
{"formula": "Ho4Sb3", "space_group": "I-43d", "property": "electric field gradients and quadrupole couplings", "method": {"name": "r²SCAN+rVV10", "program": "our DFT code", "known_error": "In our tests on 74 crystals, 83 quadrupole couplings of various elements lay typically 10% from the measured ones, and within 25% four times in five, though small ones can be far off."}, "notes": ["The gradients are for atoms at rest. Vzz is the tensor's principal value of largest size. A coupling is the size of eQVzz/h, for the isotope's tabulated quadrupole moment Q (Stone, IAEA, INDC(NDS)-0833, 2021).", "Spin–orbit coupling is left out, which can move the gradients at and beside Sb. In our tests it moved some heavy elements' by next to nothing, and Bi's in Bi₂Se₃ by over half.", "In our tests on five metals of lanthanides with 4f in the core, each relaxed in both codes, our DFT code's and VASP's gradients at atoms other than the lanthanide and Pt differed by up to a quarter, and small ones and their asymmetries by more.", "Any hyperfine field from the 4f moments of Ho is left out.", "The remaining notes are on the crystal's structure and ground state.", "Ho is calculated as trivalent, with its 4f electrons held in the core, so their moment and levels are left out. Its PAW file is pslibrary's, regenerated with an added f projector that was set by agreement with VASP.", "The ground state's values with spin–orbit coupling are our DFT code's without it, plus the changes that VASP finds in r²SCAN, since our DFT code can't add it with our PAW files that hold 4f electrons in the core."], "structure": {"cell": {"a": 9.072}, "sites": [["Ho", "16c", 0.0723, 0.0723, 0.0723], ["Sb", "12a", 0.375, 0, 0.25]], "relaxed_in": "r²SCAN+rVV10", "starting_structure": "a measured one from the Crystallography Open Database"}, "values": {"sites": {"Ho": {"Vzz_1e21_V_per_m2": null}, "Sb": {"Vzz_1e21_V_per_m2": 8.1, "asymmetry": 0.0, "Vzz_axis": "along ⟨100⟩", "isotope": "121Sb", "quadrupole_coupling_size_MHz": 106, "highest_NQR_line_MHz": 31.9}}}, "ground_state": {"method": "r²SCAN+rVV10", "program": "our DFT code", "energy_above_hull_meV_per_atom": 40, "magnetic_order_without_4f_moments": "none"}, "notes_on_the_results": {"notes": ["In 10²¹ V/m², Vzz comes out as −2.47 (asymmetry 0.00) at Ho. That isn't given as a value, since the 4f electrons are frozen as a round shell, which leaves out their own gradient.", "Among the atoms of Sb, Vzz lies along 3 different directions.", "By Löwdin's projections, Sb's p orbital along the axis of Vzz holds 1.25 electrons, and the two across it 1.29 each on average. These counts move charge from anions to cations, so they compare only between sites with like neighbours, and to about 0.03 electron. In our tests an imbalance of under 0.2 electron followed the gradient poorly."]}, "run_times": {"this_property": ["Our DFT code, r²SCAN+rVV10 single point with electric field gradients (14 atoms, 8×8×8 k-mesh): 15 s on 16 vCPUs (AMD EPYC).", "Our DFT code, r²SCAN+rVV10 single point with electric field gradients (14 atoms, 7×7×7 k-mesh): 35 s on 4 vCPUs (AMD EPYC).", "Our DFT code, r²SCAN+rVV10 single point (14 atoms, 7×7×7 k-mesh): 50 s on 4 vCPUs (AMD EPYC).", "Together these used 9.7 vCPU-minutes."]}}